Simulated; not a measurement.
{"formula": "Y2Ti2O7", "space_group": "Fd-3m", "property": "the electronic and static permittivities, Born charges and optical vibrations at Γ", "method": {"name": "the dielectric response, starting from the crystal as relaxed in revPBE+D3", "program": "our DFT code", "run_in": "revPBE+D3", "as_run": ["Our DFT code calculated the response to a field and the vibrations at Γ by perturbation theory in revPBE+D3, for the relaxed crystal."], "by_quantity": ["birefringence: revPBE+D3, of the electrons alone, at long wavelengths; in size", "refractive index: revPBE+D3, of the electrons alone, at long wavelengths"], "in_general": "Perturbation theory gives the electronic permittivity and, except in most magnets, the Born charges. Where it can't take the ground state's functional, another stands in. Harmonic vibrations give the ions' part. Against measurements, r²SCAN's electronic permittivity was typically 5% off (HSE06's 2%), at worst 31% high or 66% low, and the top frequency 3%. Across 120 crystals, r²SCAN's static permittivity was typically 4% off below 20, and 21% above. Our DFT code gives the electrons' response and force constants. A repeat uses VASP. Our own scripts take slopes where runs give only forces or Berry phases, impose symmetry and sum rules, find the modes, and apply Gonze and Lee's formulas."}, "notes": ["Our DFT code calculated the response to a field and the vibrations at Γ by perturbation theory in revPBE+D3, for the relaxed crystal."], "caution": "Some of these results are doubtful; see the notes after them.", "values": {"electronic_permittivity": 5.89, "static_permittivity": null, "refractive_index": 2.427, "birefringence": 0, "lowest_optical_vibration_at_Γ_in_cm⁻¹": -27, "highest_vibration_at_Γ_without_the_longitudinal_shift_in_cm⁻¹": 772, "highest_vibration_at_Γ_with_the_longitudinal_shift_in_cm⁻¹": 772}, "structure": {"origin_choice": 2, "cell": {"a": 10.095}, "sites": [["Y", "16c", 0, 0, 0], ["Ti", "16d", 0.5, 0.5, 0.5], ["O", "8a", 0.125, 0.125, 0.125], ["O", "48f", 0.4198, 0.125, 0.125]], "relaxed_in": "revPBE+D3", "starting_structure": "a measured one from the Crystallography Open Database"}, "notes_on_the_results": {"notes": ["Electronic permittivity ε∞, with the ions held: 5.89. Well below the gap and above the vibrations, the mean gives a refractive index of 2.427.", "Born charges in e, as means over directions: Y +3.97, Ti +6.63, O1 −2.70, O2 −3.08 (principal values −4.93, −2.46 and −1.86).", "The static permittivity is too unsure to count as a result. A vibration at Γ is imaginary, at 27i cm⁻¹, so in revPBE+D3 the crystal would distort, unless zero-point motion or heat holds it. The ions' response holds only at a minimum. Moving the atoms along the vibration at 27i cm⁻¹ would lower the space group to I-42d, R32 or Ima2, or further, depending on how its components are combined. From the electrons and the real vibrations alone, the static permittivity would be 73.0.", "Optical vibrations at Γ, without the longitudinal shift, run from 27i to 772 cm⁻¹, and number 63. Other imaginary ones lie at 23i cm⁻¹. The lowest one's kinetic energy is 87% Ti and 13% Y, and the highest one's 100% O. With the field that a long polar wave brings, the polar vibrations reach 716 cm⁻¹ at most, so the highest frequency is still the 772 of one that isn't polar."], "on_the_method": {"caveats": ["The static permittivity is too unsure to count as a result. A vibration at Γ is imaginary, at 27i cm⁻¹, so in revPBE+D3 the crystal would distort, unless zero-point motion or heat holds it.", "Other imaginary ones lie at 23i cm⁻¹."]}}, "run_times": {"this_calculation": ["Our DFT code, revPBE+D3 DFPT Γ-point phonons, permittivity and Born charges with their ground state (22 atoms, 4×4×4 k-mesh, 6×6×6 k-mesh for the field's response in a reduced basis): 2.5 min on 16 vCPUs (Intel Xeon)."]}}